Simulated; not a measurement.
{"formula": "Sr3In3Sn8", "space_group": "Immm", "property": "plasma frequency and Fermi velocity", "method": {"name": "r²SCAN", "program": "The DFT code and BoltzTraP2 26.3.1", "known_error": "In our tests on 28 metals, its plasma frequencies missed the measured ones by 13% in the median and were mostly too high, most of all in the magnets Fe and FeSn, at 1.7 and 2.6 times the measured."}, "notes": ["BoltzTraP2 interpolated the bands from 4385 irreducible k-points. The sums over the Fermi surface are at 300 K, without spin–orbit coupling. The plasma frequency is Drude's, unscreened. All electrons are taken to have one mean free path λ, which isn't calculated. Correlations that make electrons heavier are left out.", "The remaining notes are on the crystal's structure and ground state.", "r²SCAN puts grey tin, the reference for Sn, about 0.1 eV per atom too far below white tin, the metal (against the real difference in Mehl et al., arXiv:2010.07168). So a metal's formation energy can be about 0.1 eV too high for each Sn atom, as our fit to measured intermetallics also finds, with a wide scatter. That changes its energy above the hull only where elemental Sn is a competing phase."], "structure": {"cell": {"a": 5.391, "b": 11.424, "c": 13.712}, "sites": [["Sr", "2a", 0, 0, 0], ["Sr", "4i", 0, 0, 0.2992], ["In", "2d", 0.5, 0, 0.5], ["In", "4h", 0, 0.1758, 0.5], ["Sn", "8l", 0, 0.2726, 0.1406], ["Sn", "8l", 0, 0.3661, 0.3466]], "relaxed_in": "r²SCAN", "starting_structure": "a calculated one from the Alexandria database"}, "values": {"plasma_frequency_eV": 4.05, "rms_fermi_velocity_1e5_m_per_s": 6.52, "resistivity_times_mean_free_path_1e-16_ohm_m2": 21.7, "lowest_plasma_frequency_eV": 3.29, "highest_plasma_frequency_eV": 5.15, "resistivity_times_mean_free_path_along_best_axis_1e-16_ohm_m2": 14.4, "resistivity_times_mean_free_path_along_worst_axis_1e-16_ohm_m2": 29.3}, "ground_state": {"method": "r²SCAN", "program": "dft", "energy_above_hull_meV_per_atom": 118, "magnetic_order": "none"}, "notes_on_the_results": {"notes": ["The plasma frequency is 5.15 eV along a, 3.45 along c and 3.29 along b, with a root mean square of 4.05. On their own k-mesh, these sums have 0.45 states per eV and atom at the Fermi level.", "The resistivity times λ is 14.4 × 10⁻¹⁶ Ω m² along a, 28.8 along c and 29.3 along b, with a harmonic mean of 21.7."]}, "run_times": {"this_property": ["r²SCAN single point with band energies, 13 runs (14 atoms, 135 k-points): from 6 s (bands at 44 k-points) to 3.5 min (bands at 1,462 k-points) on 16 vCPUs, summing to 17 min.", "BoltzTraP2, band interpolation and Boltzmann transport, 5 runs (14 atoms): from 3 s (8 bands, 44 irreducible k-points) to 14 s (9 bands, 1,642 irreducible k-points) on 4 vCPUs (AMD EPYC), summing to 31 s.", "BoltzTraP2, band interpolation and Boltzmann transport (14 atoms, 9 bands, 4,385 irreducible k-points): 56 s on 32 vCPUs (AMD EPYC).", "Together these used 5.1 vCPU-hours."]}}